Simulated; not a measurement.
{"formula": "GdPdP", "space_group": "P6_3/mmc", "property": "electric field gradients and quadrupole couplings", "method": {"name": "r²SCAN", "program": "dft", "known_error": "In our tests on 74 crystals, none a known magnet or with a U, 83 quadrupole couplings lay typically 10% from the measured ones, but small ones can be far off, and in four salts with nearly degenerate d orbitals Fe's Mössbauer splittings were mostly 1.6 to 3 times too large."}, "notes": ["The gradients are for atoms at rest. Vzz is the tensor's principal value of largest size. A coupling is the size of eQVzz/h, for the isotope's tabulated quadrupole moment Q (Stone, IAEA, INDC(NDS)-0833, 2021).", "Spin–orbit coupling is left out, which can move the gradients at and beside Gd. In our tests it moved some heavy elements' by next to nothing, and Bi's in Bi₂Se₃ by over half.", "The gradient at Gd is less sure than the known error says: in our tests on three metals, Gd's was 0.4 to 1.6 times the measured one.", "The gradients are those of the magnetic state, whose order, uneven filling of the orbitals or slight distortion can give a site a gradient or an asymmetry that the structure's symmetry forbids. Where it makes a site's atoms differ, the largest is given. An NQR line leaves out the hyperfine field of that order, which would split it.", "The remaining notes are on the crystal's structure and ground state.", "r²SCAN can choose the wrong magnetic order in a metal."], "caution": "Some of these results are doubtful; see the notes after them.", "structure": {"cell": {"a": 4.168, "c": 7.653}, "sites": [["Gd", "2a", 0, 0, 0], ["Pd", "2c", "1/3", "2/3", 0.25], ["P", "2d", "1/3", "2/3", 0.75]], "relaxed_in": "r²SCAN", "starting_structure": "a calculated one from the Materials Project"}, "values": {"sites": {"Gd": {"Vzz_1e21_V_per_m2": -0.91, "asymmetry": 0.0, "Vzz_axis": "along c", "isotope": "155Gd", "quadrupole_coupling_size_MHz": 28.0, "highest_NQR_line_MHz": 14.0}, "Pd": {"Vzz_1e21_V_per_m2": null}, "P": {"Vzz_1e21_V_per_m2": -2.72, "asymmetry": 0.0}}}, "ground_state": {"method": "r²SCAN", "program": "dft", "energy_above_hull_meV_per_atom": 0, "magnetic_order": "ferromagnetic"}, "notes_on_the_results": {"notes": ["In 10²¹ V/m², Vzz comes out as +17.6 (asymmetry 0.00) at Pd. That isn't given as a value, since it's what is left of large parts that cancel, on which our codes have disagreed.", "At P, a coarser mesh of k-points may change the gradient by up to a quarter, or by 0.04 × 10²¹ V/m² where it is small.", "The remaining notes are on the crystal's structure and ground state.", "Learned potentials relaxed some other structures of this formula and put them higher, and DFT didn't calculate them, so one may still be lower."]}, "run_times": {"this_property": ["r²SCAN single point with electric field gradients, 2 runs (6 atoms, spin-polarised): 27 s (2,025 k-points) and 53 s (4,400 k-points) on 16 vCPUs (AMD EPYC)."]}}